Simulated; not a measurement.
{"formula": "NiPS3", "space_group": "C2/m", "property": "relaxed structure and ground state", "method": {"name": "vdW-DF3-opt2", "program": "VASP 6.6.1", "in_general": "The crystal is relaxed with density functional theory in VASP, a plane-wave PAW code, using vdW-DF3-opt2, a nonlocal van der Waals functional, with spin. DFT starts from a learned potential's guess (PET-MAD or PET-OMat) where that lies near the starting structure, and from the starting structure too where the guess goes far. A few collinear magnetic orders are tried wherever a moment survives, and the relaxation keeps the starting symmetry unless such an order lowers it. All this is at 0 K, for perfectly ordered crystals, without zero-point energy, spin–orbit coupling or a Hubbard U. VASP gives the energies, forces and stresses, and our own optimiser moves the atoms and the cell, with the stress corrected for the finite cutoff.", "caveats": ["This functional's exchange is a GGA's, which makes a magnetic insulator's gap far too narrow, or closes it. In our test rev-vdW-DF2 gave NiCl₂ 1.0 eV, where HSE06 gave 4.2."]}, "notes": ["This functional's exchange is a GGA's, which makes a magnetic insulator's gap far too narrow, or closes it. In our test rev-vdW-DF2 gave NiCl₂ 1.0 eV, where HSE06 gave 4.2."], "values": {"volume_Å3_per_atom": 17.95, "density_g_per_cm3": 3.44, "formation_energy_eV_per_atom": -0.288, "band_gap_eV": 0.45, "least_direct_gap_eV": 0.61, "magnetic_order": "antiferromagnetic", "net_spin_moment_μB_per_formula_unit": 0.0, "largest_atomic_spin_moment_μB": 1.07}, "structure": {"cell": {"a": 5.781, "b": 10.017, "c": 6.477, "beta": 106.8}, "sites": [["Ni", "4g", 0, 0.1668, 0], ["P", "4i", 0.4418, 0, 0.8239], ["S", "4i", 0.231, 0, 0.243], ["S", "8j", 0.2535, 0.3258, 0.2423]], "relaxed_in": "vdW-DF3-opt2", "starting_structure": "a calculated one from the Materials Project", "before_relaxation": {"space_group": "C2/m", "cell": {"a": 5.82, "b": 10.084, "c": 6.896, "beta": 106.22}, "sites": [["Ni", "4g", 0, 0.1669, 0], ["P", "4i", 0.4448, 0, 0.8351], ["S", "4i", 0.2305, 0, 0.2293], ["S", "8j", 0.2492, 0.3271, 0.2292]]}}, "notes_on_the_results": {"notes": ["Relaxed NiPS₃: space group C2/m, 10 atoms in the primitive cell, 17.95 Å³ per atom, 3.44 g/cm³", "Neighbours: Ni has 6 S (4 at 2.41 and 2 at 2.42 Å) [NiS₆ octahedron, angles 85 to 97°]. P has 3 S at 2.06 Å and 1 P at 2.18 Å. S1 has 1 P at 2.06 Å and 2 Ni at 2.42 Å. S2 has 1 P at 2.06 Å and 2 Ni at 2.41 Å. The shortest Ni–Ni distance is 3.34 Å.", "The strongest bonds, judged by their lengths, form layers, and the shortest contact between those is P–S at 3.60 Å.", "Formation energy: −0.288 eV per atom, from ferromagnetic fcc Ni (space group Fm-3m), black P (space group Cmce; measured enthalpies usually start from red P or else from white P, which lies higher) and orthorhombic S₈ (space group Fddd).", "Magnetism: antiferromagnetic, with no net moment. Spins are opposed in 1/3 of the Ni–Ni pairs at 3.34 Å. The spins form (010) layers 1.7 to 3.3 Å apart, two up and two down. The moments within atomic spheres, whose radii are about 0.4 of each atom's shortest bond and so grow with it, are Ni ±1.07, S2 ±0.08 μB.", "This is the lowest state found from 13 collinear starts. On the structure relaxed from parallel spins, rougher runs with fewer k-points give the states these energies in meV per Ni, by the share of Ni–Ni pairs that are opposed: this order (1/3 at 3.33 Å and none at 6.42 Å), −150; 1/3 at 3.33 Å and 1/4 at 6.42 Å, −147; 1/3 at 3.33 Å and 3/4 at 6.42 Å, −145; 1/3 at 3.33 Å and all at 6.42 Å, −145; all at 3.33 Å and half at 6.42 Å, −134; no moments, 0. With each relaxed and with the full k-points, this state lies 126 meV per Ni below parallel spins. The list leaves out further states, from −28 up. In the list, the state at 0 is a metal.", "Band gap (vdW-DF3-opt2): 0.45 eV, indirect. The least direct gap is 0.61 eV. That is in the zone of the magnetic cell, which is twice as large as the crystal's primitive cell and folds its bands."]}, "run_times": {"this_calculation": ["VASP, vdW-DF3-opt2 single point, 6 runs (10 atoms, light settings): from 58 s (24 k-points, spin-polarised) to 3.1 min (180 k-points, spin-polarised) on 16 vCPUs, summing to 12 min.", "VASP, vdW-DF3-opt2 single point, 10 runs (20 atoms, spin-polarised, light settings): from 3.0 min (80 k-points) to 11 min (90 k-points) on 32 vCPUs, summing to 52 min.", "The learned potential PET-OMat, finite-difference Hessian to precondition DFT's relaxation, 9 runs: from 7 s to 11 s (both of those: 10 atoms) on 4 vCPUs (AMD EPYC), summing to 85 s.", "VASP, vdW-DF3-opt2 relaxation, 7 runs (10 atoms): from 8.5 min (5×5×5 k-mesh, 5 steps) to 38 min (100 k-points, spin-polarised, 10 steps) on 16 vCPUs, summing to 2.6 h.", "VASP, vdW-DF3-opt2 relaxation, 2 runs (20 atoms, spin-polarised, 5 steps): 12 min (32 k-points) and 21 min (60 k-points) on 32 vCPUs (AMD EPYC).", "VASP, vdW-DF3-opt2 single point with band energies (20 atoms, 60 k-points, bands at 187 k-points, spin-polarised): 21 min on 32 vCPUs (AMD EPYC).", "Together these used 101 vCPU-hours."]}}